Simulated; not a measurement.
{"formula": "LiN3", "space_group": "C2/m", "property": "lattice thermal conductivity", "of": {"temperature_K": 300}, "method": {"name": "the phonons' Boltzmann equation with three-phonon, four-phonon and isotope scattering, and wave-like tunnelling between branches, on forces from r²SCAN", "program": "The DFT code, phono3py 4.13 and FourPhonon 1.3, with our own scripts for the force constants", "known_error": "In our tests near 300 K, some in PBEsol, crystals that were too anharmonic for this method or had imaginary modes came out at 0.3 to 4 times the measured value."}, "notes": ["An element's sites are numbered in the order in which the structure lists them.", "Wavevectors q are in the reciprocal axes of the conventional cell.", "The remaining notes are on the crystal's structure and ground state.", "r²SCAN makes azides too stable beside N₂. So an azide can seem stable though the real one would release energy by giving off N₂.", "The gap in r²SCAN is typically 20 to 30% too narrow, by our tests."], "caution": "Some of these results are doubtful; see the notes after them.", "values": {"conductivity_W_per_m_K": null}, "structure": {"cell": {"a": 5.541, "b": 3.296, "c": 4.849, "beta": 105.03}, "sites": [["Li", "2a", 0, 0, 0], ["N", "2d", 0, 0.5, 0.5], ["N", "4i", 0.3849, 0, 0.2605]], "relaxed_in": "r²SCAN", "starting_structure": "a calculated one from the Materials Project"}, "ground_state": {"method": "r²SCAN", "program": "dft", "energy_above_hull_meV_per_atom": 52, "magnetic_order": "none"}, "notes_on_the_results": {"notes": ["The conductivity isn't settled, since the calculation gives its phonons a mean width of 20.2% of their frequencies, counting none as over 100%, which is too wide for the method, whose limit is 8%. That width may be the method's error, since the crystal has stiff bonds, with phonons up to 2292 cm⁻¹, and where such bonds swing, as in a molecular ion, this method can overstate four-phonon scattering. Without four-phonon scattering, whose calculated rates are unsure once they are so high, the mean width would be 6.0%. The fitted force constants give no imaginary phonon.", "The solution itself came to 1.60 W/(m K), as a mean over directions. That and the figures below may be far off, and count as no values. In our tests, crystals that were too anharmonic mostly came out at 0.4 to 0.9 times their measured conductivities, but CuI at 4 times. The force constants were fitted to the forces in 192 randomly displaced supercells, with Born charges found by perturbation theory with r²SCAN.", "By direction, the solution came to 1.43 W/(m K) along a, 1.06 along b and 2.02 along c, and its principal values are 1.06, 1.25 and 2.48. The lowest lies along b.", "The heat capacity is 2.66 MJ/(m³ K). In displacements as large as classical thermal motion's, the cubic forces are 18% of the harmonic ones. The strongest bonds set that figure, which says little of a loosely held atom. Over all the modes, most of which carry little heat, the phonons' widths are on average 20.2% of their frequencies, and would be 6.0% without four-phonon scattering. Four-phonon collisions make 47% of the scattering of those that carry the heat.", "Half of the heat is carried by phonons below 104 cm⁻¹, and nine tenths below 246, in a spectrum that reaches 2292 and whose widest gap runs from 672 to 1399. Half is carried by free paths of over 1.6 nm, in modes that hold 2.8% of the heat capacity. Half is carried by phonons that are faster than 3.7 km/s, and half by those that live longer than 0.47 ps. These medians follow whichever modes still carry the heat, so more scattering can raise them. Those figures are of the mean over directions. In the worst one, half of the heat is carried by modes that hold 3.5% of the heat capacity, and the carriers' velocities have a median component that way of 2.2 km/s, and their lifetimes a median of 0.36 ps. In the best, those are 0.57%, 3.7 km/s and 0.64 ps.", "By frequency, in steps of 50 cm⁻¹ from zero, the shares of the heat are 24, 23, 21, 15, 7, 3 and 2%, with 4% above 350. By branch, counted from the lowest at each wavevector, the first 6 carry 14, 39, 22, 9, 3 and 2%, and the other 6 together 9%.", "These are the 8 modes with the largest shares of the heat on this mesh of 4,114 wavevectors, each with its number of equivalent wavevectors, its frequency, speed and lifetime, and their joint share: branch 2 at q = (1/11, 0, 0), ×2, 24 cm⁻¹, 5.3 km/s, 23 ps, 4.5%; branch 3 at q = (1/11, 0, −1/11), ×2, 40 cm⁻¹, 7.7 km/s, 6.8 ps, 3.1%; branch 2 at q = (1/11, 1/17, −1/11), ×4, 39 cm⁻¹, 6.7 km/s, 5.2 ps, 3.1%; branch 2 at q = (1/11, 0, −1/11), ×2, 35 cm⁻¹, 4.9 km/s, 10 ps, 1.9%; branch 3 at q = (0, 0, 1/11), ×2, 59 cm⁻¹, 9.2 km/s, 2.3 ps, 1.6%; branch 3 at q = (0, 1/17, 1/11), ×4, 60 cm⁻¹, 8.7 km/s, 1.5 ps, 1.5%; branch 3 at q = (1/11, 0, 0), ×2, 37 cm⁻¹, 6.9 km/s, 4.4 ps, 1.4%; branch 2 at q = (0, 0, 1/11), ×2, 23 cm⁻¹, 3.5 km/s, 10 ps, 1.1%. The modes nearest Γ also stand for the longer waves that the mesh misses, so their shares, and those of the lowest frequencies, depend on the mesh. The four-phonon rates are sampled at random, so the lifetime and share of a mode that is scattered mostly that way can be far off.", "It would be the same with one isotope of each element, and the same by relaxation times, which treat every collision as resisting the flow. Tunnelling between modes gives 29% of it, or 0.46 W/(m K), which is left out of the shares of the heat above. Our own correction for the longest sound waves, which phono3py's mesh samples poorly, gives 7% of the conductivity. In grains of 100 nm, whose walls scatter every phonon, it is 1.49 W/(m K), or 93% as much. Of the heat in those grains, tunnelling aside, half is carried below 115 cm⁻¹ and nine tenths below 259, and the lowest three branches carry 73%. With the bulk crystal's tunnelling, the conductivity within such a grain is 1.34 W/(m K) along a, 1.03 along b and 1.85 along c. Tunnelling isn't calculated again for the mean values with one isotope of each element and in grains, but is held at 0.46 W/(m K). No value is given without four-phonon scattering, since it came out over three times as high or unphysical, as can happen where a mode has almost no three-phonon decay on the mesh.", "By the fitted force constants, the lowest optical mode at Γ is 116 cm⁻¹, moving the atoms mostly along b, with 100% of its kinetic energy on N (100% on N2); and the lowest mode of the waves that double the cell, at q = (0, 0, 1/2), is 56 cm⁻¹, moving the atoms mostly along b, with 90% of its kinetic energy on N (90% on N2).", "At 300 K its phonons are strongly damped. Heat then also shifts their frequencies, which is left out, and can change the value by a third or more. The widths and the four-phonon share may be too high, and the conductivity too low, since the crystal has stiff bonds, with phonons up to 2292 cm⁻¹, and where such bonds swing, as in a molecular ion, this method can overstate four-phonon scattering.", "A separate calculation of its harmonic spectrum, by frozen waves, found no imaginary mode at its own wavevectors."]}, "run_times": {"this_property": ["Drawing of randomly displaced supercells: 1 s on 4 vCPUs (AMD EPYC).", "r²SCAN single point, 196 runs: from 4 s (16 atoms, 18 k-points) to 14 s (32 atoms, 18 k-points) on 4 vCPUs (AMD EPYC), summing to 22 min.", "r²SCAN DFPT permittivity and Born charges with their ground state (4 atoms, 196 k-points, further k-points of its own for the field's response): 8 s on 4 vCPUs (AMD EPYC).", "phono3py and FourPhonon, phonon Boltzmann transport with three-phonon scattering and randomly sampled four-phonon processes, after a fit of force constants to given forces (4 atoms, 4,114 three-phonon q-points): 8.2 min on 16 vCPUs (Intel Xeon).", "Together these used 3.7 vCPU-hours."]}}